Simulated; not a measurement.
{"property": "how strain changes a hop's barrier", "host": "rutile SnO2", "formula": "SnO2", "defect": "an interstitial H", "symbol": "H_i", "method": "Plane-wave PAW DFT, in a supercell of 120 sites with one k-point away from Γ, Gaussian smearing of 0.01 eV and no symmetry, at 0 K and without vibrations, dispersion or spin–orbit coupling. The starts are the lowest form and the highest saddle of the lowest path for long-range travel that a search with elastic bands had found in r²SCAN, without strain and with an older build. r²SCAN relaxed the atoms to 0.005 eV/Å without strain, and to 0.01 at each strain of the series. The saddle, to twice those forces, came from a minimum-mode search that tested its curvature and order once but not its ends, and was mostly followed by relaxations across that mode and our own Newton steps along it. HSE06 and PBEsol each moved the atoms again, without strain. Each method has its own lattice and elastic constants, and its cutoff's middle is 570 eV in r²SCAN, 510 eV in HSE06 and 510 eV in PBEsol. Each relaxed cell was searched for lower electronic states. A strained one starts from the unstrained structure and magnetic order, so another form may come lower under strain. Dipoles come from the stress less the perfect supercell's, averaged over the defect's own symmetry. Charged formation energies have Kumagai and Oba's correction, with r²SCAN's static permittivity and its slope in the strain. Their dipoles take the band edge's own slope, in place of the program's estimated offset. A barrier is a plain difference of energies.", "known_error": "This kind missed its check against measurements. The main methods missed five measured migration volumes, all small, by 93% of their mean size on average. Only one was in a host with a gap, germanium, where r²SCAN has the right sign but over twice the size. No saddle's anisotropy was checked. A migration volume can depend on the supercell's size, mostly in oxides and Ge. In r²SCAN a larger supercell changed 13 of 77 migration volumes by over 10% and 0.5 Å³, with a median of 19% among those. Ten of them were among the 32 in oxides, and two among the five in Ge.", "definitions": "Strain and stress are positive in tension. The conventional cell's a lies along x and its b in the plane of x and y, and tensors are listed as xx, yy, zz, yz, xz and xy. The elastic dipole is minus the formation energy's slope in the strain, with the atoms' chemical potentials fixed. The relaxation volume is that energy's slope in the pressure, where 1 Å³ is 6.24 meV/GPa. It's the crystal's change of volume at a fixed number of sites. An atom's listed neighbours are only its nearest, and may leave out bonds that are over about a tenth longer. A charged defect's values depend on where its electrons go, and have the Fermi level tied to the valence band's top unless they name the conduction band. Where a strain splits either edge, dipoles and slopes take its mean. The barrier is the saddle's energy over the lowest form's, which needn't lie beside it, and leaves out the defect's formation. The migration dipole is the saddle's less the mean over the lowest form's orientations, and a positive migration volume means that pressure raises the barrier. Under biaxial strain the crystal is a film on the named plane with a free face, and under uniaxial stress a bar along the named direction with free sides, both by linear elasticity. Slopes are for the printed orientation under each equivalent plane or direction. The series takes at each sign the one that lowers the energy most, as if the defect could turn, and does so for the form and the saddle separately, so it gives the easiest copy of this hop, which needn't be enough for long-range travel. The barrier's slopes hold only while a strain splits the lowest form's orientations by less than kT.", "notes": ["This charge needn't be the stable one at a given Fermi level.", "Without strain, one such path runs only along one line, or any equivalent one, and the search found none as low that spreads further."], "host_crystal": {"space_group": "P4_2/mnm", "a_b_c_Å": {"r²SCAN": [4.76, 4.76, 3.201], "HSE06": [4.755, 4.755, 3.188], "PBEsol": [4.769, 4.769, 3.212]}, "volume_per_atom_Å3": {"r²SCAN": 12.08, "HSE06": 12.01, "PBEsol": 12.18}, "bulk_modulus_GPa": {"r²SCAN": 203, "HSE06": 206, "PBEsol": 187}, "elastic_constants_in_r²SCAN_GPa": {"C11": 255, "C12": 174, "C13": 152, "C33": 437, "C44": 100, "C66": 205}, "band_gap_eV": {"r²SCAN": 1.78, "HSE06": 2.94, "PBEsol": 0.92}, "gap_under_pressure_meV_per_GPa": {"r²SCAN": 53.5, "HSE06": 55.0, "PBEsol": 53.6}}, "lowest_form": {"charge": 1, "net_spin_μB": 0, "structure_in_r²SCAN": {"point_group_within_0.1_Å": "m", "in_words": "One H lies between the sites, with 1 O at 0.98 Å.", "nearest_atoms_Å": ["H 0.00 0.00 0.00", "O 0.76 -0.62 0.00"]}, "Bader_charges_and_volumes_in_r²SCAN": "H +0.61 e and 1.6 Å³; the perfect host's O -1.31 e and 13.2 Å³; the perfect host's Sn +2.63 e and 9.9 Å³", "elastic_dipole_eV": {"r²SCAN": [0.7, 4.4, 2.9, 0.0, 0.0, 5.0], "HSE06": [0.9, 4.4, 2.9, 0.0, 0.0, 5.1], "PBEsol": [-0.1, 4.1, 2.6, 0.0, 0.0, 4.7]}, "relaxation_volume_Å3": {"r²SCAN": 2.0, "HSE06": 2.1, "PBEsol": 1.8}, "relaxation_volume_with_the_Fermi_level_at_the_conduction_band_Å3": {"r²SCAN": 10.6, "HSE06": 10.9, "PBEsol": 10.4}}, "saddle": {"charge": 1, "net_spin_μB": 0, "structure_in_r²SCAN": {"point_group_within_0.1_Å": "1", "in_words": "One H lies between the sites, with 2 O at 1.23 to 1.29 Å.", "nearest_atoms_Å": ["H 0.00 0.00 0.00", "O -0.15 -0.99 0.71", "O -0.59 0.96 -0.62"]}, "Bader_charges_and_volumes_in_r²SCAN": "H +0.60 e and 1.3 Å³", "elastic_dipole_eV": {"r²SCAN": [3.1, 0.5, 1.5, 2.6, -1.8, -0.8], "HSE06": [3.2, 0.5, 1.5, 2.6, -1.9, -0.8], "PBEsol": [2.7, 0.6, 1.4, 2.4, -1.6, -0.8]}, "relaxation_volume_Å3": {"r²SCAN": 1.4, "HSE06": 1.4, "PBEsol": 1.4}, "relaxation_volume_with_the_Fermi_level_at_the_conduction_band_Å3": {"r²SCAN": 9.9, "HSE06": 10.2, "PBEsol": 10.0}}, "hop": {"largest_moves_between_its_ends": "H by (-0.3, 0.7, -1.6) Å", "barrier_eV": {"r²SCAN": 0.76, "HSE06": 0.79, "PBEsol": 0.61}, "migration_dipole_eV": {"r²SCAN": [0.5, -2.0, -1.4, 2.6, -1.8, -0.8], "HSE06": [0.5, -2.2, -1.5, 2.6, -1.9, -0.8], "PBEsol": [0.7, -1.4, -1.2, 2.4, -1.6, -0.8]}, "migration_volume_Å3": {"r²SCAN": -0.7, "HSE06": -0.7, "PBEsol": -0.4}, "slopes_of_the_barrier": {"meV_per_%_of_biaxial_strain": {"(0 0 1)": {"r²SCAN": 5, "HSE06": 6, "PBEsol": -1}}, "meV_per_%_of_strain_under_uniaxial_stress": {"[1 0 0]": {"r²SCAN": -19, "HSE06": -20, "PBEsol": -17}, "[0 1 0]": {"r²SCAN": 22, "HSE06": 23, "PBEsol": 17}}}, "classical_rates_with_an_assumed_prefactor_of_1e13_per_s": {"at_400_°C": {"log10_of_hops_per_s": {"r²SCAN": 7.3, "HSE06": 7.1, "PBEsol": 8.4}, "factor_at_1_GPa_of_pressure": {"r²SCAN": 1.1, "HSE06": 1.1, "PBEsol": 1.0}, "range_of_the_methods_in_decades": 1.3}}}, "agreement_of_the_methods": "Each of the defect's volumes and slopes has 3 methods. Of the 7 that aren't close to zero, they agree on every sign, and their range is a median 13% of the largest size. With r²SCAN in a supercell of 288 sites with its own shape and k-point, the migration volume is -0.7 Å³ against -0.7, which differs by 0% of the host's volume per atom. Its dipole's components change by up to 0.1 eV and its principal values by 0.1, of at most 4.4. The barrier there is 0.75 eV against 0.76, a change of 0.2%.", "series_in_r²SCAN": {"hydrostatic_pressure": {"volume_change_%": [-1.5, 0.0, 1.5], "pressure_GPa": [3.18, 0.0, -2.92], "lowest_form": {"mean_distance_from_H_to_its_1_nearest_O_Å": [0.985, 0.984, 0.983]}, "saddle": {"mean_distance_from_H_to_its_2_nearest_O_Å": [1.258, 1.26, 1.262]}, "barrier_eV": [0.743, 0.755, 0.768]}, "biaxial_strain_on_(0 0 1)": {"strain_%": [-2.0, -1.0, 0.0, 1.0, 2.0], "stress_GPa": [-6.9, -3.34, 0.0, 3.11, 6.0], "volume_change_per_unit_strain": 1.31, "lowest_form": {"mean_distance_from_H_to_its_1_nearest_O_Å": [0.987, 0.985, 0.984, 0.983, 0.982]}, "saddle": {"mean_distance_from_H_to_its_2_nearest_O_Å": [1.255, 1.258, 1.26, 1.262, 1.264]}, "barrier_eV": [0.746, 0.75, 0.755, 0.761, 0.765]}, "uniaxial_stress_along_[1 0 0]_unless_another_is_named": {"strain_%": [-1.0, 0.0, 1.0], "stress_GPa": [-1.27, 0.0, 1.29], "volume_change_per_unit_strain": 0.26, "lowest_form": {"direction": ["[1 0 0]", null, "[0 1 0]"], "mean_distance_from_H_to_its_1_nearest_O_Å": [0.987, 0.984, 0.986]}, "saddle": {"direction": ["[0 1 0]", null, "[1 0 0]"], "mean_distance_from_H_to_its_2_nearest_O_Å": [1.257, 1.26, 1.258]}, "barrier_eV": [0.766, 0.755, 0.766]}}, "run_times": ["r²SCAN relaxation and search for lower states of the perfect supercell, in the DFT code (120 atoms): 69 s on 8 vCPUs (AMD EPYC).", "r²SCAN relaxation and search for lower states, in the DFT code (121 atoms): 72 s on 8 vCPUs (AMD EPYC).", "r²SCAN relaxations and searches for lower states under strain of the perfect supercell, in the DFT code, 4 runs (120 atoms): 148 to 257 s each on 8 vCPUs (AMD EPYC, Intel Xeon).", "r²SCAN relaxations and searches for lower states under strain, in the DFT code (121 atoms): 561 s on 8 vCPUs (AMD EPYC).", "r²SCAN saddle search and search for lower states, in the DFT code (121 atoms): 517 s on 8 vCPUs (AMD EPYC).", "r²SCAN saddle searches and searches for lower states under strain, in the DFT code (121 atoms): 1,062 s on 8 vCPUs (Intel Xeon).", "HSE06 relaxation and search for lower states of the perfect supercell, in the DFT code (120 atoms): 27 s on one H200.", "HSE06 relaxation and search for lower states, in the DFT code (121 atoms): 33 s on one H200.", "HSE06 saddle search and search for lower states, in the DFT code (121 atoms): 35 s on one H200.", "PBEsol relaxation and search for lower states of the perfect supercell, in the DFT code (120 atoms): 44 s on 8 vCPUs (AMD EPYC).", "PBEsol relaxation and search for lower states, in the DFT code (121 atoms): 80 s on 8 vCPUs (Intel Xeon).", "PBEsol saddle search and search for lower states, in the DFT code (121 atoms): 91 s on 8 vCPUs (AMD EPYC).", "r²SCAN relaxation and search for lower states of the perfect supercell, in the DFT code (288 atoms): 139 s on 32 vCPUs (AMD EPYC).", "r²SCAN relaxation and search for lower states, in the DFT code (289 atoms): 135 s on 32 vCPUs (AMD EPYC).", "r²SCAN saddle search and search for lower states, in the DFT code (289 atoms): 169 s on 32 vCPUs (AMD EPYC)."]}